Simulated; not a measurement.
{"formula": "LuVO4", "space_group": "I4_1/amd", "property": "the optical frequencies, with the atoms that move in each", "method": {"name": "lattice dynamics at Γ, starting from the crystal as relaxed in MS2", "program": "VASP 6.6.1", "run_in": "MS2", "as_run": ["VASP calculated the vibrations at Γ from displacements in MS2, for the relaxed crystal."], "in_general": "The harmonic frequencies at the zone centre of the primitive cell are calculated in the ground state's own method and magnetic order, for a metal or an insulator. They leave out the longitudinal shift, anharmonicity and the rest of the zone, so they can't show that a crystal is stable. Against 15 or more crystals' measurements, r²SCAN's and HSE06's highest frequency was typically 2 or 3% off, more if soft. Our DFT code gives the force constants, or VASP the forces on displaced atoms, from which our own scripts take them. The scripts impose the crystal's symmetry and the acoustic sum rule, and find the modes."}, "notes": ["VASP calculated the vibrations at Γ from displacements in MS2, for the relaxed crystal."], "structure": {"origin_choice": 2, "cell": {"a": 7.029, "c": 6.195}, "sites": [["Lu", "4a", 0, 0.75, 0.125], ["V", "4b", 0, 0.25, 0.375], ["O", "16h", 0, 0.0631, 0.1988]], "relaxed_in": "MS2", "starting_structure": "a measured one from the Crystallography Open Database"}, "values": {"lowest_optical_vibration_at_Γ_in_cm⁻¹": 101, "highest_vibration_at_Γ_without_the_longitudinal_shift_in_cm⁻¹": 918}, "notes_on_the_results": {"notes": ["Optical vibrations at Γ in cm⁻¹, each with the element that has the largest share of its kinetic energy: 101 (100% O), 110 (×2, 83% Lu), 119 (96% Lu), 163 (×2, 85% O), 181 (×2, 36% O), 188 (100% O), 204 (50% O), 249 (×2, 51% O), 250 (×2, 93% O), 264 (100% O), 276 (49% O), 313 (×2, 80% O), 352 (100% O), 379 (100% O), 395 (×2, 87% O), 444 (65% O), 457 (100% O), 489 (80% O), 798 (×2, 69% O), 826 (63% O), 840 (70% O), 857 (×2, 72% O), 898 (100% O), 918 (100% O). In a polar crystal these are the transverse frequencies.", "Each element's frequency in cm⁻¹, if one of its atoms moved in every primitive cell, all in step, with the other atoms held, as a root mean square over sites and directions: Lu 136, V 513 and O 506. The root mean square of all the frequencies at Γ, with the three acoustic ones as zero, is 467 cm⁻¹."]}, "run_times": {"this_calculation": ["VASP, MS2 forces in one displaced cell for Γ phonons, 12 runs (12 atoms, 4×4×4 k-mesh): 2.4 to 6.7 min each on 16 vCPUs, summing to 46 min."]}}